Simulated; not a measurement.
{"property": "core-level binding energies and their shifts (XPS)", "surface": "hydroxylated monoclinic ZrO₂(-111), with 4.5 bridging OH per nm²", "species": "HfCp2Cl2 (dichlorobis(cyclopentadienyl)hafnium), after a reaction on the surface. It is split into C10H10ClHf (bonded to the surface's O) and Cl (bonded to the surface's Zr). Within the adsorbate 1 Hf–Cl bond opened. Within the slab 1 Zr–O bond opened.", "structure_from": "r²SCAN+rVV10 in our DFT code relaxed it, after a search with a learned potential. That search was for the whole adsorbate and met this product on the way, so other products may lie lower, and the barrier to it wasn't calculated. In that functional it lies at -1.87 eV from the clean slab and the free adsorbate.", "series": ["Core levels of the products of the adsorption of compounds of Hf on hydroxylated monoclinic ZrO₂(-111), with 4.5 bridging OH per nm², changing the ligands", "Core levels of the products of the adsorption of HfCp2Cl2 on hydroxylated crystalline oxides, changing the oxide"], "slab": "The slab was cut from the bulk crystal, with 3 trilayers, of which the lowest is held. Water was split on it, at places that were sought with the learned potential PET-MAD and ranked in r²SCAN+rVV10. Its back has the same ending, which is held too. Here its cell has 22 H, 78 O, 36 Zr, Hf, 10 C and 2 Cl in all, on 1.33 nm², which makes 0.75 of the added species per nm². Every OH bridges two Zr, whereas half of those on the like face of HfO₂ are terminal, so the two differ in their sites as well as their cation.", "definition": "A binding energy is the energy that takes one electron out of that atom's core shell, with the other electrons relaxed and the nuclei held, as in the main line of an X-ray photoelectron spectrum (XPS). It counts from the clean face's vacuum level, with the substrate's own lines held where they are on the clean face, as spectra are aligned in practice. A measured spectrum counts from the sample's Fermi level, and so lies several eV lower, so it's the distances between the lines here, the substrate's included, that compare with one. A shift is this line less the other, so that a positive one is a higher binding energy. Its initial-state part is the change in the depth of the shell's Kohn–Sham level without a hole, and its final-state part is the rest, which is negative where the hole is better screened. Satellites, multiplets and vibrations are left out.", "method": "Plane-wave PAW DFT in VASP 6.6.1, in r²SCAN, HSE06 and PBEsol, all on that one structure, with a cutoff of 450 eV, real-space projectors, Gaussian smearing of 0.05 eV, the Γ point, and the Coulomb kernel cut off across the vacuum. The PAW files are H, O, Zr_sv, Hf_sv_GW, C and Cl_GW. Each energy is the difference of two self-consistent total energies, with and without the hole (ΔSCF). The hole is spherical and has no spin, and the rest of the core is frozen. The runs have no spin. The electron leaves the slab. Our own classical correction turns the thin slab, with a hole in every cell, into a thick solid with one hole. It treats the hole as a charge in a layered dielectric (after Komsa and Pasquarello, Phys. Rev. Lett. 110, 095505, 2013), whose permittivity is the slab's own answer to a field in r²SCAN. With a hole the bands' fillings are held, with few or no empty bands, so VASP's warnings of too few bands and of their order are expected. The energy is minimised until a step gains under 3 meV, or for at most 16 steps (twice, if those still gain over 30), in PBEsol from the ground state's orbitals, and then in each other functional from the last one's. That aims at the state which grows out of the ground state, though where the hole pulls an empty level down, electrons can drift into it. Charges are Bader's, from critic2, and count the hole's own. They're only a rough guide to a shift, since a hole makes its atom's basin swell, and the border between two atoms of one element moves easily. So a species' gain of Bader electrons overstates what the hole draws from the slab, most of all where its atom is bonded to the surface. A bond here is a distance within about 0.4 Å of the sum of two covalent radii.", "scale": "The calculation gives only differences, so each functional is made to match one measured line of each element, which no shift depends on: Hf 4f7/2 at 14.2 eV from the Fermi level in hafnium (as given by the X-Ray Data Booklet), with HSE06 made to match r²SCAN on HfCl4 gas instead; Cl 2p3/2 at 207.39 eV in HCl gas (as given by Beach, 1985); C 1s at 290.84 eV in CH4 gas (as given by Wang and Chong, 2025); Zr 3d5/2 at 178.8 eV from the Fermi level in zirconium (as given by the X-Ray Data Booklet), with HSE06 made to match r²SCAN on ZrCl4 gas instead; O 1s at 539.9 eV in H2O gas (as given by Ozaki et al., 2016). ", "known_errors": "Our lab check was on OH, water and small molecules on oxides, half of them on TiO₂. r²SCAN missed 14 measured shifts between two lines of one element in one sample by 0.30 eV on average, or 11% of their mean size (HSE06 by 0.31 eV and PBEsol by 0.29 eV), and by 1.1 at most, and had the right sign in 14 of the 14 of 0.2 eV or more. It missed 4 distances between lines of unlike elements by 0.34 eV on average, or 0.16% (HSE06 by 0.26 eV and PBEsol by 0.53 eV), and by 0.5 at most. That met our own marks. It had no case like this one, with such a species on this sort of substrate, so these values' errors may be larger. A transition metal's own line in a compound is less sure: r²SCAN missed 6 measured shifts of Ti, Cr, Fe and Co between gases by 0.45 eV on average, or 18% (HSE06 by 0.30 eV). The scale of Hf and Zr is set in a metallic crystal, and carries over to other materials less well. On such scales r²SCAN's binding energies of gases were off from measurements by -0.1 to +0.1 eV for Sn, -1.2 to -0.3 eV for Ti, -1.1 to -0.3 eV for Cr, +0.3 to +0.4 eV for Fe and +0.2 to +0.9 eV for Co (at most 0.3%), and no other element was tested. A distance between such a line and another element's has that error too, and shifts between like compounds should be surer. On the molecules by which we chose the PAW files, r²SCAN's shifts differed on average from those of all-electron PySCF, whose whole core relaxes, by 0.04 eV for Hf (2%; 3 molecules; 0.25 eV in the final-state part alone), 0.09 eV for Cl (3%; 7 molecules; 0.03 eV in the final-state part alone), 0.05 eV for C (1%; 10 molecules; 0.03 eV in the final-state part alone), 0.05 eV for Zr (2%; 4 molecules; 0.05 eV in the final-state part alone) and 0.03 eV for O (2%; 8 molecules; 0.05 eV in the final-state part alone). In tests on a few insulators and semiconductors, a line moved by 0.03 eV on average and 0.16 at most with the holes twice as far apart, at the same coverage (21 holes, in PBEsol); by 0.03 eV on average and 0.10 at most with a thicker slab (9 holes, in PBEsol); by 0.01 eV on average and 0.08 at most with a finer k-mesh (15 holes, in PBEsol); by 0.03 eV on average and 0.13 at most with a cutoff of 600 eV and exact projectors (9 holes, in r²SCAN). Between our thin slabs of one compound, the distance of the substrate's own lines from each other varies by up to about 0.4 eV (0.7 in SrTiO₃). No shift of a surface species from a free molecule was checked against measurements, and such a one also has the error of the face's vacuum level. The lines are for this coverage, and include the field of the species in the other cells. In three PBEsol tests outside metals, a quarter of the coverage moved a line by 0.14 to 0.37 eV, or 14 to 27% of the species' change to the vacuum level. A line also depends on its structure: bonds 0.02 Å shorter moved one molecule's Hf 4f by 0.22 eV.", "substrate": {"about": "Its own lines are of a hole on one atom near the clean slab's middle, which is only 5 Å under its outermost atoms, moved by their initial-state shifts to the mean of that element's atoms there.", "binding_energy_eV": {"Zr 3d5/2": {"r²SCAN": 186.1, "HSE06": 186.12, "PBEsol": 185.78}, "O 1s": {"r²SCAN": 534.66, "HSE06": 534.63, "PBEsol": 534.83}}, "standard_deviation_of_those_atoms'_levels_in_r²SCAN_eV": {"Zr": 0.05, "O": 0.22}, "electronic_permittivity_in_the_slab's_middle_in_r²SCAN": 4.9, "change_of_the_vacuum_level_from_the_clean_face's_in_r²SCAN_eV": -0.56}, "lines": [{"line": "Hf 4f7/2", "atom": "Hf1", "which_is": "Hf in C10H10ClHf, bonded to Cl and 10 C, and to O of the surface", "atoms_like_it_with_itself": 1, "bond_lengths_ang": {"Cl": [2.43], "C": "2.47 to 2.54", "surface O": [2.01]}, "height_over_the_clean_face's_outermost_heavy_atom_ang": 2.8, "binding_energy_eV": {"r²SCAN": 21.57, "HSE06": 21.47, "PBEsol": 21.28}, "shifts": [{"from": "free HfCp2Cl2's Hf bonded to 2 Cl and 10 C", "eV": {"r²SCAN": -0.64, "HSE06": -0.61, "PBEsol": -0.67}, "initial-state_part_in_r²SCAN_eV": 0.17, "final-state_part_in_r²SCAN_eV": -0.81}], "in_r²SCAN": {"bader_charge_without_and_with_the_hole_e": [2.26, 2.18], "species'_gain_of_bader_electrons_with_the_hole": 0.21, "correction_for_the_hole's_images_already_included_eV": 2.96}}, {"line": "Cl 2p3/2", "atom": "Cl2", "which_is": "Cl, bonded to Zr of the surface", "atoms_like_it_with_itself": 1, "bond_lengths_ang": {"surface Zr": [2.56]}, "hydrogen_bonds": ["accepted from O, 2.41 Å from the H"], "height_over_the_clean_face's_outermost_heavy_atom_ang": 0.9, "binding_energy_eV": {"r²SCAN": 202.59, "HSE06": 202.58, "PBEsol": 202.64}, "shifts": [{"from": "free HfCp2Cl2's Cl bonded to Hf", "eV": {"r²SCAN": -1.61, "HSE06": -1.59, "PBEsol": -1.64}, "initial-state_part_in_r²SCAN_eV": -0.52, "final-state_part_in_r²SCAN_eV": -1.09}], "in_r²SCAN": {"bader_charge_without_and_with_the_hole_e": [-0.74, 0.02], "species'_gain_of_bader_electrons_with_the_hole": 0.18, "correction_for_the_hole's_images_already_included_eV": 2.64}}, {"line": "C 1s", "atom": "C3", "which_is": "C in C10H10ClHf, bonded to H, 2 C and Hf", "atoms_like_it_with_itself": 10, "bond_lengths_ang": {"H": [1.08], "C": [1.41, 1.41], "Hf": [2.54]}, "height_over_the_clean_face's_outermost_heavy_atom_ang": 2.8, "binding_energy_eV": {"r²SCAN": 289.94, "HSE06": 290.04, "PBEsol": 289.98}, "shifts": [{"from": "free HfCp2Cl2's C bonded to H, 2 C and Hf", "eV": {"r²SCAN": -0.6, "HSE06": -0.57, "PBEsol": -0.63}, "initial-state_part_in_r²SCAN_eV": 0.24, "final-state_part_in_r²SCAN_eV": -0.84}], "in_r²SCAN": {"bader_charge_without_and_with_the_hole_e": [-0.22, -1.28], "species'_gain_of_bader_electrons_with_the_hole": 0.11, "range_of_the_like_atoms'_initial-state_shifts_from_this_one_eV": [-0.32, 0.15], "correction_for_the_hole's_images_already_included_eV": 3.0}}, {"line": "Cl 2p3/2", "atom": "Cl4", "which_is": "Cl in C10H10ClHf, bonded to Hf", "atoms_like_it_with_itself": 1, "bond_lengths_ang": {"Hf": [2.43]}, "hydrogen_bonds": ["accepted from O, 2.31 Å from the H"], "height_over_the_clean_face's_outermost_heavy_atom_ang": 2.1, "binding_energy_eV": {"r²SCAN": 203.72, "HSE06": 203.73, "PBEsol": 203.77}, "shifts": [{"from": "free HfCp2Cl2's Cl bonded to Hf", "eV": {"r²SCAN": -0.47, "HSE06": -0.45, "PBEsol": -0.51}, "initial-state_part_in_r²SCAN_eV": 0.47, "final-state_part_in_r²SCAN_eV": -0.94}], "in_r²SCAN": {"bader_charge_without_and_with_the_hole_e": [-0.67, 0.04], "species'_gain_of_bader_electrons_with_the_hole": 0.12, "correction_for_the_hole's_images_already_included_eV": 2.89}}, {"line": "Zr 3d5/2", "atom": "Zr5", "which_is": "surface Zr bonded to 6 O, and to Cl of the species", "atoms_like_it_with_itself": 1, "bond_lengths_ang": {"O": [2.08, 2.11, 2.14, 2.2, 2.2, 2.31], "species Cl": [2.56]}, "height_over_the_clean_face's_outermost_heavy_atom_ang": -1.7, "binding_energy_eV": {"r²SCAN": 186.21, "HSE06": 186.23, "PBEsol": 185.87}, "shifts": [{"from": "the substrate's own line", "eV": {"r²SCAN": 0.1, "HSE06": 0.11, "PBEsol": 0.09}, "initial-state_part_in_r²SCAN_eV": 0.11, "final-state_part_in_r²SCAN_eV": -0.01}], "in_r²SCAN": {"bader_charge_without_and_with_the_hole_e": [2.62, 2.65], "correction_for_the_hole's_images_already_included_eV": 2.45}}, {"line": "O 1s", "atom": "O6", "which_is": "surface O bonded to H and Zr, and to Hf of the species", "atoms_like_it_with_itself": 1, "bond_lengths_ang": {"H": [0.98], "Zr": [2.26], "species Hf": [2.01]}, "hydrogen_bonds": ["donated to O, 1.73 Å from the H"], "height_over_the_clean_face's_outermost_heavy_atom_ang": 0.9, "binding_energy_eV": {"r²SCAN": 536.34, "HSE06": 536.32, "PBEsol": 536.38}, "shifts": [{"from": "the substrate's own line", "eV": {"r²SCAN": 1.68, "HSE06": 1.68, "PBEsol": 1.55}, "initial-state_part_in_r²SCAN_eV": 0.93, "final-state_part_in_r²SCAN_eV": 0.75}], "in_r²SCAN": {"bader_charge_without_and_with_the_hole_e": [-1.33, -0.85], "correction_for_the_hole's_images_already_included_eV": 2.77}}], "agreement_of_the_functionals": {"shifts_whose_sign_they_agree_on": 5, "shifts_whose_sign_they_disagree_on": 0, "other_shifts_within_0.1_eV_of_zero_in_one_or_more": 1, "their_mean_span": "0.06 eV, or 7% of the shifts' mean size"}, "clean_face's_top_atoms'_binding_energies_in_r²SCAN_eV": ["O bonded to H and 2 Zr, 0.0 Å deep: 535.68", "O bonded to H and 2 Zr, 0.3 Å deep: 536.22", "Zr bonded to 7 O, 1.2 Å deep: 186.55", "O bonded to 3 Zr, 1.2 Å deep: 534.07", "Zr bonded to 6 O, 1.7 Å deep: 185.88", "O bonded to 4 Zr, 2.6 Å deep: 534.58", "Zr bonded to 7 O, 2.0 Å deep: 186.24", "O bonded to 3 Zr, 1.8 Å deep: 534.34", "O bonded to 3 Zr, 2.8 Å deep: 534.17"], "structure": {"about": "In Å, with z along the outward normal. The atoms with lines are numbered, and the rest of the species and the slab's nearest atoms follow.", "cell_ang": [[11.97, 0.0, 0.0], [-4.981, 11.115, 0.0], [0.0, 0.0, 26.0]], "atoms": ["Hf1 0.00 0.00 0.00", "Cl2 -3.68 -2.13 -1.91", "C3 -0.55 2.48 0.00", "Cl4 2.28 0.54 -0.65", "Zr5 -3.43 -1.87 -4.44", "O6 -0.78 0.01 -1.86", "C -0.38 -1.75 1.74", "C -1.21 -2.06 0.63", "C -0.37 -2.42 -0.46", "C 0.96 -2.31 -0.03", "C 0.96 -1.89 1.33", "H -0.72 -1.45 2.71", "H -2.29 -2.03 0.59", "H -0.72 -2.64 -1.46", "H 1.84 -2.47 -0.63", "H 1.84 -1.69 1.93", "C -1.77 1.79 0.21", "C -1.68 1.11 1.44", "C -0.40 1.39 2.00", "C 0.28 2.24 1.11", "H -2.61 1.76 -0.47", "H -2.45 0.49 1.88", "H -0.03 1.03 2.95", "H 1.29 2.62 1.23", "H -0.30 3.08 -0.86", "H -1.23 0.84 -2.13", "O -5.42 -2.48 -4.34", "O -3.01 -3.82 -5.13", "O -4.52 -0.04 -4.29", "O -2.19 -0.26 -5.28", "O -1.34 -2.28 -3.86", "Zr -0.37 -0.34 -4.05", "O -3.82 -1.88 -6.71", "H 1.82 -0.80 -2.48", "H 2.70 -3.68 -2.42", "H -4.56 -4.27 -2.55", "O -1.51 1.59 -3.66", "O 1.35 -1.36 -3.11", "H -4.79 1.62 -2.56", "O 1.03 1.29 -4.03", "O 3.15 -4.45 -2.79", "O -4.48 2.41 -3.01", "O -5.07 -4.94 -3.06", "Zr -6.55 -0.65 -4.45", "Zr -0.90 -4.28 -4.41", "Zr -2.70 -3.72 -7.23", "Zr -3.31 1.60 -4.75", "Zr -2.50 -0.34 -7.52", "Zr -0.21 3.08 -4.43"]}, "run_times": ["the ground state of a slab in VASP, in PBEsol and then r²SCAN and then HSE06, with its answer to a field (149 atoms): 5,916 s on 16 vCPUs (Intel Xeon).", "a core hole of a slab in VASP, in PBEsol and then r²SCAN and then HSE06, 6 runs (149 atoms): 2,560 to 2,946 s each on 16 vCPUs (AMD EPYC, Intel Xeon)."]}